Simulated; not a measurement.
{"formula": "ICl", "space_group": "P2_1/c", "property": "relaxed structure and ground state", "method": {"name": "vdW-DF-cx", "program": "VASP 6.6.1", "in_general": "The crystal is relaxed with density functional theory in VASP, a plane-wave PAW code, using vdW-DF-cx, a nonlocal van der Waals functional, with spin. DFT starts from a learned potential's guess (PET-MAD or PET-OMat) where that lies near the starting structure, and from the starting structure too where the guess goes far. A few collinear magnetic orders are tried wherever a moment survives, and the relaxation keeps the starting symmetry unless such an order lowers it. All this is at 0 K, for perfectly ordered crystals, without zero-point energy, spin–orbit coupling or a Hubbard U. VASP gives the energies, forces and stresses, and our own optimiser moves the atoms and the cell, with the stress corrected for the finite cutoff."}, "values": {"volume_Å3_per_atom": 33.3, "density_g_per_cm3": 4.05, "formation_energy_eV_per_atom": -0.245, "band_gap_eV": 1.62, "least_direct_gap_eV": 1.72, "magnetic_order": "none"}, "structure": {"cell": {"a": 11.862, "b": 4.263, "c": 11.747, "beta": 116.26}, "sites": [["I", "4e", 0.1863, 0.1247, 0.1121], ["I", "4e", 0.2933, 0.6254, 0.8677], ["Cl", "4e", 0.0916, 0.1445, 0.3848], ["Cl", "4e", 0.4695, 0.6451, 0.3466]], "relaxed_in": "vdW-DF-cx", "starting_structure": "a measured one from the Crystallography Open Database", "before_relaxation": {"space_group": "P2_1/c", "cell": {"a": 12.357, "b": 4.38, "c": 11.9, "beta": 117.45}, "sites": [["I", "4e", 0.179, 0.134, 0.091], ["I", "4e", 0.297, 0.632, 0.861], ["Cl", "4e", 0.084, 0.152, 0.378], ["Cl", "4e", 0.462, 0.642, 0.342]]}}, "measured": ["Measured at an unlisted temperature: a = 12.357 Å, b = 4.380 Å, c = 11.900 Å and β = 117.45° (Wyckoff, Crystal Structures, volume 1, 1963; COD 9008992). The relaxed volume is 6.8% smaller. In the measured cell, the relaxed fractional coordinates put every atom within 0.23 Å of its measured place. One I atom's nearest Cl in the measured crystal lies at 2.44 Å, and in the relaxed one those two lie 2.59 Å apart. Either the calculation or the measurement may be at fault, since published coordinates are often much less sure than the cell."], "notes_on_the_results": {"notes": ["Relaxed ICl: space group P2_1/c, 16 atoms in the primitive cell, 33.30 Å³ per atom, 4.05 g/cm³", "Neighbours: I1 has 1 Cl at 2.59 Å and 1 I at 2.90 Å (Cl–I–I 179°). I2 has 2 Cl at 2.42 and 2.74 Å and 1 I at 2.90 Å. Cl1 has 2 I at 2.59 and 2.74 Å (104° apart). Cl2 has 1 I at 2.42 Å.", "The strongest bonds, judged by their lengths, form chains, and the shortest contact between those is Cl–Cl at 3.42 Å.", "DFT ends in this structure both from the starting structure and from a learned potential's guess.", "Formation energy: −0.245 eV per atom, from solid I₂ (space group Cmce) and Cl₂ molecules.", "Magnetism: no moments survive from a start with parallel spins.", "Band gap (vdW-DF-cx): 1.62 eV, indirect, from a point near k = (0.11, 0, 0.26) to a point near k = (0.42, 0.01, −0.53). At their nearest, the two edges' k-points lie 0.27 Å⁻¹ apart. The least direct gap is 1.72 eV, at a point near k = (0.3, 0.01, −0.49). Here k is in the reciprocal axes of the conventional cell."]}, "run_times": {"this_calculation": ["VASP, vdW-DF-cx single point, 2 runs (16 atoms, spin-polarised, light settings): 48 s (15 k-points) and 67 s (12 k-points) on 32 vCPUs.", "The learned potential PET-OMat, finite-difference Hessian to precondition DFT's relaxation, 3 runs (16 atoms): 9 to 12 s each on 4 vCPUs (AMD EPYC), summing to 32 s.", "VASP, vdW-DF-cx relaxation, 3 runs (16 atoms): from 3.5 min (40 k-points, 3 steps) to 5.3 min (12 k-points, 7 steps) on 32 vCPUs, summing to 14 min.", "VASP, vdW-DF-cx single point with band energies (16 atoms, 24 k-points, bands at 123 k-points): 3.7 min on 32 vCPUs (AMD EPYC).", "Together these used 10 vCPU-hours."]}}